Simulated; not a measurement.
{"formula": "LaGdZn2As2O2", "space_group": "P4mm", "property": "orbital make-up of the electronic states", "method": {"name": "r²SCAN, with Löwdin's projections of the states", "program": "our DFT code", "known_error": "In our tests on 61 crystals, our DFT code and VASP agreed within 0.05 eV on a centre and 1 point on a share nine times in ten, but another choice of orbitals often changes a share by 10 to 60% of itself, and typically moves a centre by 0.1 eV, or by 0.3 for an early metal's d and 0.7 for a metal's p."}, "notes": ["Our DFT code projects the states on free atoms' orbitals, made orthogonal by Löwdin's method, and our own script averages over energy, so counts and shares are approximate.", "A shell's centre is the mean energy of the middle 80% of its filled states, over all its element's atoms, and its marks are the means around their 10% and 90% points. Its count includes its share of the bonds, so a formally empty shell has one too.", "What a shell has below the lowest energy that is counted, as in the 2s bands of N, O and F, is left out, so its count can be short.", "In our tests against measurement (in arXiv:1505.05245 and arXiv:2007.11150), r²SCAN put the d states of Zn and Cd 1.6 to 3.2 eV too high.", "r²SCAN puts Gd's filled 4f states about 3 eV too high, and its empty ones too low.", "Energies are from the valence-band top, and states are counted down to −12 eV, or −17 for Zn 3d and As 4s. A shell may have gaps between its marks, so its centre is a mean and needn't be a level. Weight in a distant band can pull a mark far out, and the centre too.", "The shares of the highest filled and the lowest empty state are means over any states that are degenerate with them. Those within 0.3 eV can differ, since a flatter band nearby can outweigh that state.", "The d shells of La and Gd are wide enough to take in part of the neighbours' states, so their weight in the filled states can be too high.", "The f shell of La is empty in the free atom, so its count is mixed in from other states, and its weight in the filled states depends much on the projection.", "r²SCAN puts the empty f levels of La too low, so their share of the lowest empty states can be too high.", "These states are calculated without spin–orbit coupling, which would split Gd 4f.", "The remaining notes are on the crystal's structure and ground state.", "r²SCAN can choose the wrong magnetic order, or give one to a crystal that really has none."], "caution": "Some of these results are doubtful; see the notes after them.", "values": {"filled_shells": {"La 5d": {"electrons_per_atom": 1.4, "centre_eV": -4.21, "lower_mark_eV": -7.1, "upper_mark_eV": -1.9}, "La 4f": {"electrons_per_atom": 0.2, "centre_eV": -3.15, "lower_mark_eV": -4.8, "upper_mark_eV": -1.1}, "Gd 5d": {"electrons_per_atom": 1.3, "centre_eV": -4.23, "lower_mark_eV": -7.0, "upper_mark_eV": -2.1}, "Gd 4f": {"electrons_per_atom": 7.1, "centre_eV": -4.94, "lower_mark_eV": -5.2, "upper_mark_eV": -4.3}, "Zn 3d": {"electrons_per_atom": 10.0, "centre_eV": -7.43, "lower_mark_eV": -7.8, "upper_mark_eV": -7.1}, "As 4s": {"electrons_per_atom": 1.7, "centre_eV": -10.78, "lower_mark_eV": -11.9, "upper_mark_eV": -5.6}, "As 4p": {"electrons_per_atom": 4.4, "centre_eV": -2.62, "lower_mark_eV": -5.6, "upper_mark_eV": -0.8}, "O 2p": {"electrons_per_atom": 4.7, "centre_eV": -3.99, "lower_mark_eV": -5.1, "upper_mark_eV": -2.8}}, "shares_within_0.3_eV_of_the_valence_band_top_percent": {"As 4p": 82, "Zn 3d": 4, "O 2p": 4, "Gd 5d": 3, "La 5d": 3, "La 4f": 1, "the rest": 3}, "shares_within_0.3_eV_of_the_conduction_band_bottom_percent": {"La 5d": 12, "La 4f": 9, "Gd 5d": 6, "Gd 4f": 3, "As 4p": 3, "O 2p": 1, "Zn 3d": 1, "the rest": 66}, "shares_of_the_highest_filled_state_percent": {"As 4p": 83, "O 2p": 5, "Zn 3d": 4, "Gd 5d": 3, "La 5d": 2, "La 4f": 1, "the rest": 2}, "shares_of_the_lowest_empty_state_percent": {"La 5d": 13, "La 4f": 8, "Gd 5d": 6, "Gd 4f": 2, "Zn 3d": 1, "the rest": 70}}, "structure": {"cell": {"a": 4.029, "c": 9.021}, "sites": [["La", "1a", 0, 0, 0], ["Gd", "1b", 0.5, 0.5, 0.2599], ["Zn", "2c", 0.5, 0, 0.6297], ["As", "1a", 0, 0, 0.457], ["As", "1b", 0.5, 0.5, 0.8033], ["O", "2c", 0.5, 0, 0.1397]], "relaxed_in": "r²SCAN", "starting_structure": "a calculated one from the Open Quantum Materials Database"}, "ground_state": {"method": "r²SCAN", "program": "our DFT code", "energy_above_hull_meV_per_atom": 6, "magnetic_order": "antiferromagnetic"}, "notes_on_the_results": {"notes": ["The rest of the states lies in shells that aren't named, such as most elements' outer s, or in no orbital, as between the atoms. At the conduction-band bottom it is so large that the named shells are a poor description. Most metals' empty p shells aren't projected on, so their neighbours' counts and shares take in part of that weight.", "The remaining notes are on the crystal's structure and ground state.", "At its size, the gap in r²SCAN is typically 20 to 40% too narrow, by our tests, and can be under half the real one."]}, "run_times": {"this_property": ["Our DFT code, r²SCAN single point with density of states (16 atoms, 75 k-points, 600-point k-mesh for the density of states, spin-polarised): 2.0 min on 16 vCPUs (Intel Xeon)."]}}